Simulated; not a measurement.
{"formula": "MnSbO4", "space_group": "Cmmm", "property": "lattice thermal conductivity", "of": {"temperature_K": 300}, "method": {"name": "the phonons' Boltzmann equation with three-phonon, four-phonon and isotope scattering but none by spins, and wave-like tunnelling between branches, on forces from r²SCAN+U", "program": "The DFT code, phono3py 4.13 and FourPhonon 1.3, with our own scripts for the force constants", "known_error": "In our test of r²SCAN near 300 K on 44 crystals that are bonded in three dimensions, it lay typically 13% above single crystals' measured values and 50% above polycrystals', and one in ten was off by a factor of 2. None of those was a metal or a magnet, or held hydrogen."}, "notes": ["The conductivity is a mean over directions, for the perfect lattice as it is at 0 K, whether or not that survives to this temperature.", "The force constants were fitted to the forces in 76 randomly displaced supercells, with Born charges found by perturbation theory with PBEsol+U, on the crystal as relaxed in that, with a U of 3.9 eV on Mn.", "The strongest bonds set the cubic forces' share, which says little of a loosely held atom.", "The carriers' medians are weighted by the heat that each mode carries, and that of the free path needn't be the product of the other two. These medians follow whichever modes still carry the heat, so more scattering can raise them.", "The carriers' speed along a direction is only its part that way, and the figures that name no direction are of the mean.", "Branches are counted from the lowest at each wavevector.", "The phonons' mesh has 2,142 wavevectors, and a listed mode's share of the heat is that of all its equivalent wavevectors together. The modes nearest Γ also stand for the longer waves that the mesh misses, so their shares, and those of the lowest frequencies, depend on the mesh.", "Tunnelling between branches is in the conductivity, and is left out of the shares of the heat and of the medians.", "The grains' walls are taken to scatter every phonon. The values by axis within one grain include tunnelling.", "The crystal is taken as perfectly ordered, and any mixing of its elements on one kind of site, as in a solid solution, would usually lower the conductivity, and greatly if their masses differ widely.", "An element's sites are numbered in the order in which the structure lists them.", "The heat capacity and the diffusivity too are the vibrations' alone.", "Wavevectors q are in the reciprocal axes of the conventional cell.", "The values leave out spin–orbit coupling.", "The remaining notes are on the crystal's structure and ground state.", "In our tests on oxides, the gap in r²SCAN with a U missed measured ones by 0.5 eV on average, and was about as often too wide as too narrow.", "r²SCAN+U can choose the wrong magnetic order, or give one to a crystal that really has none."], "values": {"conductivity_W_per_m_K": 38, "conductivity_by_axis_W_per_m_K": {"a": 34, "b": 12, "c": 68}, "isotopically_pure_conductivity_W_per_m_K": 38, "conductivity_in_100_nm_grains_W_per_m_K": 21, "conductivity_by_axis_within_one_100_nm_grain_W_per_m_K": {"a": 17, "b": 6.5, "c": 41}, "frequency_below_which_heat_is_carried_in_100_nm_grains_cm-1": {"50%": 154, "90%": 320}, "percent_of_heat_by_the_lowest_three_branches_in_100_nm_grains": 53, "lattice_thermal_diffusivity_mm2_per_s": 14, "isochoric_heat_capacity_MJ_per_m3_K": 2.64, "heat_carriers": {"median_free_path_nm": 63, "median_speed_km_per_s": 4.3, "median_lifetime_ps": 15, "percent_of_heat_capacity_that_carries_half_the_heat": 2.5}, "heat_carriers_along_the_best_direction": {"median_speed_km_per_s": 4.3, "median_lifetime_ps": 10, "percent_of_heat_capacity_that_carries_half_the_heat": 2.3}, "heat_carriers_along_the_worst_direction": {"median_speed_km_per_s": 2.2, "median_lifetime_ps": 17, "percent_of_heat_capacity_that_carries_half_the_heat": 0.72}, "frequency_below_which_heat_is_carried_cm-1": {"50%": 114, "90%": 278}, "percent_of_heat_by_frequency_cm-1": {"0 to 50": 12, "50 to 100": 30, "100 to 150": 23, "150 to 200": 13, "200 to 250": 10, "250 to 300": 5, "300 to 350": 3, "over 350": 4}, "percent_of_heat_by_branch": {"1": 22, "2": 23, "3": 23, "4": 9, "5": 7, "6": 5, "7 to 18": 11}, "modes_that_carry_the_most_heat": [{"branch": 3, "at": "q = (0, 0, 1/17)", "equivalent_wavevectors": 2, "frequency_cm-1": 59, "speed_km_per_s": 9.0, "lifetime_ps": 140, "percent_of_heat": 3.2}, {"branch": 3, "at": "q = (1/9, 1/7, 0)", "equivalent_wavevectors": 4, "frequency_cm-1": 54, "speed_km_per_s": 8.3, "lifetime_ps": 53, "percent_of_heat": 1.8}, {"branch": 3, "at": "q = (0, 1/7, 1/17)", "equivalent_wavevectors": 4, "frequency_cm-1": 68, "speed_km_per_s": 8.1, "lifetime_ps": 48, "percent_of_heat": 1.6}, {"branch": 3, "at": "q = (1/9, 1/7, 1/17)", "equivalent_wavevectors": 8, "frequency_cm-1": 76, "speed_km_per_s": 7.7, "lifetime_ps": 29, "percent_of_heat": 1.5}, {"branch": 2, "at": "q = (1/9, 0, 1/17)", "equivalent_wavevectors": 4, "frequency_cm-1": 47, "speed_km_per_s": 5.4, "lifetime_ps": 91, "percent_of_heat": 1.3}, {"branch": 3, "at": "q = (1/9, 0, 1/17)", "equivalent_wavevectors": 4, "frequency_cm-1": 72, "speed_km_per_s": 8.1, "lifetime_ps": 38, "percent_of_heat": 1.2}, {"branch": 1, "at": "q = (1/9, 0, 0)", "equivalent_wavevectors": 2, "frequency_cm-1": 13, "speed_km_per_s": 2.3, "lifetime_ps": 940, "percent_of_heat": 1.2}, {"branch": 3, "at": "q = (1/9, 0, 0)", "equivalent_wavevectors": 2, "frequency_cm-1": 52, "speed_km_per_s": 8.9, "lifetime_ps": 54, "percent_of_heat": 1.1}], "heat_capacity_weighted_anharmonic_linewidth_percent_of_frequency": 0.77, "cubic_forces_at_classical_thermal_displacements_percent_of_harmonic": 13, "four_phonon_percent_of_heat_carrying_phonons_scattering": 6, "tunnelling_percent_of_conductivity": 1}, "structure": {"cell": {"a": 6.445, "b": 7.066, "c": 3.001}, "sites": [["Mn", "2a", 0, 0, 0], ["Sb", "2c", 0.5, 0, 0.5], ["O", "4h", 0.1906, 0, 0.5], ["O", "4i", 0, 0.3164, 0]], "relaxed_in": "r²SCAN+U (U = 1.7 eV on Mn)", "starting_structure": "a calculated one from the Alexandria database"}, "ground_state": {"method": "r²SCAN+U", "program": "dft", "energy_above_hull_meV_per_atom": 0, "magnetic_order": "antiferromagnetic"}, "notes_on_the_results": {"notes": ["The forces are those of the antiferromagnetic state that was calculated, at 0 K. Its spins or orbitals then have less symmetry than the crystal, so the fit averages the force constants over their domains, and misses the harmonic forces by 1.0%. Heat that the spins carry is left out, and so is their scattering of phonons. That scattering would lower the lattice's part, above all where the spins are disordered. In our test at 300 K, MnF₂, MnO and MnTe, and NiO and Fe₂O₃ with a U, came out at 0.7 to 1.4 times their measured conductivities, but Cr₂O₃ at 3.4 times.", "The conductivity would be 8% higher without four-phonon scattering, and 3% lower in the relaxation-time approximation.", "Our own correction for the longest sound waves, which phono3py's mesh samples poorly, gives 8% of the conductivity.", "By the fitted force constants, the lowest optical mode at Γ is 116 cm⁻¹, with 100% of its kinetic energy on O (60% on O1 and 40% on O2); and the lowest mode of the waves that double the cell, at the zone-boundary point q = (1, 0, 0), is 75 cm⁻¹, moving the atoms mostly along a, with 57% of its kinetic energy on Sb, 23% on Mn and 20% on O (12% on O1). A mode can be low because its atoms are heavy, so these shares needn't show which atom is held most loosely.", "A separate calculation of its harmonic spectrum, by frozen waves, found no imaginary mode at its own wavevectors."]}, "run_times": {"this_property": ["Drawing of randomly displaced supercells: 1 s on 4 vCPUs (AMD EPYC).", "r²SCAN+U single point, 80 runs (spin-polarised): from 18 s (36 atoms, 18 k-points) to 51 s (48 atoms, 18 k-points) on 16 vCPUs, summing to 42 min.", "PBEsol+U single point, 5 runs (12 atoms, spin-polarised): from 9 s (36 k-points, light settings) to 22 s (288 k-points) on 4 vCPUs (AMD EPYC), summing to 60 s.", "PBEsol+U search for the lowest filling of the orbitals, 2 runs (12 atoms, 3×3×3 k-mesh, spin-polarised, light settings): 4 s each on 4 vCPUs (AMD EPYC).", "PBEsol+U relaxation (12 atoms, 64 k-points, spin-polarised, 6 steps): 19 s on 4 vCPUs (AMD EPYC).", "PBEsol+U single point with band energies, 2 runs (12 atoms, 288 k-points, spin-polarised): 8 s (bands at 35 k-points) and 10 s (bands at 134 k-points) on 16 vCPUs (AMD EPYC).", "PBEsol+U DFPT permittivity and Born charges with their ground state (12 atoms, 120 k-points, 480-point k-mesh for the field's response in a reduced basis, 800-point k-mesh for the sum of the electric susceptibility, spin-polarised): 4.4 min on 16 vCPUs (AMD EPYC).", "phono3py and FourPhonon, phonon Boltzmann transport with three-phonon scattering and randomly sampled four-phonon processes, after a fit of force constants to given forces (6 atoms, 2,142 three-phonon q-points): 4.3 min on 16 vCPUs (AMD EPYC).", "Together these used 14 vCPU-hours."]}}